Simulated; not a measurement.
{"material": "amorphous SiO₂/largely crystalline HfO₂ with an oxide layer of 75% Al and 25% Lu", "family": "dipole layers between amorphous silica and largely crystalline hafnia", "design": {"dopant": "Al", "codopant": "Lu", "share": 25}, "added_cations_1e14_per_cm2": {"Al": 5.44, "Lu": 1.81}, "method": "Learned potentials made this structure. NEP89 quenched the two films, and PET-MAD relaxed them, and then, with every mass set to 25 u, melted the middle of the stack at 5000 K, held it at 3200 K for 4.5 ps, cooled it to 1400 K in 9 ps and then to 100 K, and relaxed it. r²SCAN at 500 eV (PAW, Γ point, dipole correction) then relaxed it for up to 12 steps, towards 0.12 eV/Å. Atoms tagged 0 stayed where the potentials put them, and those tagged 2 moved as one body. The undoped stacks' and crystalline oxides' values were calculated beforehand in the DFT code, with the same PAW files. A threshold shift is the vacuum step of a blank, which is the same stack with a layer of HfO₂, less this stack's.", "check_against_measurements": "This method missed its check: for six elements, differences between mean shifts were 0.32 V off, where 0.25 was allowed and predicting no change gives 0.44. That supports a large change's direction, and not its size. The other quantities are unchecked. Measured with Al alone, in other stacks: +40 mV for each 10¹⁴/cm² (Suarez-Segovia et al., IEEE Electron Device Letters), and +0.12 V for 0.56 nm of its oxide (Zheng et al., IEEE Transactions on Electron Devices, 2022). No measured shift was compared for Lu.", "limits": "There is no silicon channel, gate metal or fixed charge, and the layer was put at the interface by hand. The potentials have no explicit long-range electrostatics. PET-MAD's energies favour large dipoles more than r²SCAN's do, so it probably exaggerates differences between layers. The slab's free faces can set its gap. The melt's height is fixed by an assumed volume for each oxide, which the added thickness mostly repeats.", "note": "This is one small glass. Its step scatters from glass to glass by 0.6 to 1.2 V, depending on the layer, so only the mean of many is a prediction. A state's shares are as the DFT code divides it among the atoms, and another division would give other shares.", "zero_of_the_shifts": "The blank only adds HfO₂ to HfO₂, which should shift nothing, yet its vacuum step lies 0.26 ± 0.05 V from that of the stack with no layer, for an unknown cause. So the zero of these shifts is unsure by about that much, and those from the blank were mostly more negative than the measured ones. This layer's mean shift is negative from the blank and positive from the stack with no layer, so the calculation doesn't show which way it moves a threshold.", "threshold_shift_of_all_cells_V": {"mean": -0.041, "standard_error": 0.077, "cells": 127, "mean_from_the_stack_with_no_layer": 0.223}, "r2SCAN": {"vacuum_step_hafnia_less_silica_eV": -1.273, "slab_gap_eV": 4.086, "highest_filled_state_shares": {"O": 0.91, "Si": 0.0, "Hf": 0.01, "Al": 0.03, "Lu": 0.05}, "lowest_empty_state_shares": {"O": 0.39, "Si": 0.0, "Hf": 0.61, "Al": 0.0, "Lu": 0.0}, "threshold_shift_V": 0.307, "largest_force_left_eV_per_angstrom": 0.091, "dopants": {"Al": {"effective_coordination_number": 4.02, "oxygen_bond_angstrom": 1.765, "share_of_its_oxygens_on_Si": 0.55, "share_of_its_oxygens_on_Hf": 0.4}, "Lu": {"effective_coordination_number": 3.94, "oxygen_bond_angstrom": 2.157, "share_of_its_oxygens_on_Si": 0.67, "share_of_its_oxygens_on_Hf": 0.22}}, "Si_O_Si_bridges": 39, "oxygens_on_one_Si": 18, "O_O_bonds": 0}, "HSE06_on_that_structure": {"vacuum_step_hafnia_less_silica_eV": -1.371, "slab_gap_eV": 5.172}, "structure_from_the_learned_potentials": {"cell_angstrom": [10.5, 10.5, 28.0], "elements": "O Si Si Si O O O Si O O O O O O O Si O O Si Si O O Si O O Si O O Si O Si O Si O Si O O O Si O O O O O Si Si O O O Si O O O O Si O O Si O O O O O Si O Si O Si Si Si O O O O Hf O O O Hf Hf O Hf O Hf Hf O O Hf O O O O Hf O O O O Hf Hf O O O Hf O O Hf O O O O Hf O Hf Hf O O Hf Hf Hf O O O O O O O O O Hf O O Hf Hf Hf Hf O O O O Hf O O O O O Al Al O O O O Al Al O Al O Lu O Lu O O O O Al", "tags": "00010101100101010011101101110001011110000001000010010101011110101100010112121211111222221212111212222222112122211212121121221211112122121122211111111111111111111111", "positions_angstrom": [[7.743, 0.365, 5.4], [9.655, 6.299, 8.019], [7.18, 1.645, 6.276], [8.524, 6.713, 10.825], [1.966, 5.513, 5.602], [2.972, 3.927, 9.7], [10.245, 7.582, 7.234], [2.696, 9.66, 10.11], [1.859, 0.434, 10.697], [6.762, 8.245, 5.206], [7.498, 1.3, 7.854], [9.842, 10.487, 10.384], [8.402, 5.485, 7.369], [8.615, 8.201, 11.494], [0.429, 5.288, 7.941], [8.58, 0.699, 14.263], [3.124, 0.401, 6.627], [3.268, 7.054, 7.365], [1.397, 8.057, 12.277], [3.87, 3.88, 11.16], [7.018, 6.266, 10.522], [9.973, 4.476, 5.649], [5.474, 6.582, 10.88], [3.531, 3.873, 18.524], [5.882, 6.712, 7.193], [7.64, 3.497, 14.161], [4.487, 8.227, 14.998], [7.02, 9.984, 9.963], [1.796, 0.036, 7.497], [5.55, 1.588, 6.076], [4.544, 6.226, 7.951], [2.268, 8.347, 10.971], [3.195, 3.532, 8.043], [9.373, 6.818, 9.47], [5.317, 1.818, 12.801], [6.058, 5.656, 17.419], [6.905, 3.806, 15.534], [1.057, 1.199, 8.391], [6.973, 10.341, 8.402], [4.412, 6.795, 5.067], [4.245, 4.676, 7.569], [9.366, 8.758, 5.215], [4.045, 2.17, 8.152], [4.791, 5.201, 11.452], [7.913, 9.271, 5.795], [8.308, 4.665, 5.971], [7.144, 5.593, 5.168], [2.264, 9.379, 8.542], [4.674, 2.502, 11.43], [2.872, 6.86, 5.787], [5.365, 10.351, 8.044], [4.668, 6.716, 9.475], [7.734, 9.245, 7.444], [4.213, 9.955, 10.32], [6.051, 6.814, 5.582], [0.163, 2.54, 10.485], [7.751, 3.126, 5.945], [9.372, 9.648, 11.702], [9.873, 0.02, 14.905], [2.982, 5.63, 14.482], [8.757, 2.307, 14.174], [1.903, 3.441, 7.031], [9.241, 5.508, 11.621], [0.908, 4.65, 6.508], [2.628, 3.923, 12.197], [2.083, 7.536, 17.772], [0.64, 10.018, 6.526], [0.274, 8.526, 6.034], [4.538, 0.976, 7.194], [0.549, 1.085, 9.981], [1.712, 7.989, 5.397], [8.466, 10.49, 12.763], [0.228, 9.201, 12.534], [2.163, 5.668, 21.112], [9.846, 2.188, 18.798], [10.136, 2.173, 20.906], [3.155, 6.389, 18.08], [2.164, 9.169, 21.115], [4.645, 2.15, 18.749], [4.744, 5.532, 18.852], [8.551, 5.76, 16.949], [9.944, 5.605, 18.624], [8.387, 9.163, 17.275], [3.63, 9.167, 22.512], [6.294, 0.424, 21.41], [7.409, 2.176, 21.113], [4.882, 5.674, 20.928], [6.294, 7.422, 21.411], [0.456, 4.336, 13.302], [4.925, 0.421, 22.885], [1.85, 7.598, 16.159], [7.74, 3.924, 22.929], [9.769, 9.19, 18.762], [3.396, 1.778, 17.006], [0.797, 3.897, 19.242], [7.407, 9.174, 21.116], [7.247, 7.477, 15.406], [3.63, 2.167, 22.512], [8.886, 2.173, 22.493], [10.179, 7.423, 22.86], [7.738, 0.426, 22.928], [10.135, 5.672, 20.905], [3.628, 5.668, 22.51], [4.881, 9.173, 20.929], [5.778, 7.485, 19.224], [2.002, 0.337, 17.689], [2.482, 7.417, 22.929], [8.721, 0.437, 19.013], [2.482, 3.918, 22.928], [4.925, 7.419, 22.886], [1.05, 0.418, 21.393], [5.993, 3.847, 19.278], [0.723, 9.152, 15.122], [1.05, 3.918, 21.391], [3.507, 0.506, 19.132], [2.481, 0.417, 22.933], [7.238, 3.831, 17.461], [8.886, 5.672, 22.493], [1.885, 3.751, 17.294], [0.808, 2.063, 17.4], [10.18, 3.919, 22.861], [8.525, 2.159, 17.206], [10.177, 0.422, 22.861], [4.925, 3.921, 22.887], [2.919, 8.918, 18.068], [4.882, 2.174, 20.93], [6.066, 0.415, 19.248], [8.738, 7.343, 18.95], [4.757, 9.343, 18.866], [0.873, 7.424, 18.933], [2.164, 2.166, 21.115], [7.18, 7.49, 17.507], [1.049, 7.419, 21.391], [8.885, 9.172, 22.493], [7.344, 0.464, 17.416], [7.408, 5.673, 21.114], [8.409, 4.987, 13.995], [8.749, 3.994, 18.909], [7.74, 7.422, 22.927], [6.294, 3.923, 21.411], [10.135, 9.172, 20.906], [2.167, 3.163, 15.241], [0.741, 0.363, 19.308], [9.912, 7.07, 14.504], [7.277, 0.256, 15.181], [10.026, 5.81, 13.228], [2.112, 4.305, 13.892], [5.542, 7.966, 11.77], [2.127, 0.114, 15.501], [0.681, 5.261, 17.085], [5.898, 9.263, 17.241], [3.076, 1.634, 15.248], [3.099, 7.266, 14.847], [6.022, 2.112, 17.348], [5.692, 9.674, 11.086], [5.753, 0.235, 12.537], [0.737, 4.371, 11.154], [4.263, 1.735, 14.017], [6.148, 8.991, 14.328], [6.536, 2.885, 13.113], [2.101, 8.289, 13.73], [0.875, 6.562, 12.145], [0.492, 9.45, 17.164], [8.51, 6.282, 15.25]]}, "structure_after_r2SCAN": {"cell_angstrom": [10.5, 10.5, 28.0], "elements": "O Si Si Si O O O Si O O O O O O O Si O O Si Si O O Si O O Si O O Si O Si O Si O Si O O O Si O O O O O Si Si O O O Si O O O O Si O O Si O O O O O Si O Si O Si Si Si O O O O Hf O O O Hf Hf O Hf O Hf Hf O O Hf O O O O Hf O O O O Hf Hf O O O Hf O O Hf O O O O Hf O Hf Hf O O Hf Hf Hf O O O O O O O O O Hf O O Hf Hf Hf Hf O O O O Hf O O O O O Al Al O O O O Al Al O Al O Lu O Lu O O O O Al", "tags": "00010101100101010011101101110001011110000001000010010101011110101100010112121211111222221212111212222222112122211212121121221211112122121122211111111111111111111111", "positions_angstrom": [[7.743, 0.365, 5.4], [9.655, 6.299, 8.019], [7.18, 1.645, 6.276], [8.49, 6.577, 10.785], [1.966, 5.513, 5.602], [2.939, 3.886, 9.685], [10.245, 7.582, 7.234], [2.688, 9.582, 10.107], [1.845, 0.348, 10.707], [6.762, 8.245, 5.206], [7.498, 1.3, 7.854], [9.857, 10.31, 10.306], [8.402, 5.485, 7.369], [8.545, 8.052, 11.483], [0.429, 5.288, 7.941], [8.543, 0.461, 14.183], [3.124, 0.401, 6.627], [3.268, 7.054, 7.365], [1.372, 7.874, 12.168], [3.872, 3.749, 11.123], [6.989, 6.132, 10.455], [9.973, 4.476, 5.649], [5.463, 6.465, 10.864], [3.471, 3.537, 18.422], [5.882, 6.712, 7.193], [7.622, 3.271, 14.047], [4.439, 8.002, 14.899], [7.027, 9.93, 9.948], [1.796, 0.036, 7.497], [5.55, 1.588, 6.076], [4.544, 6.226, 7.951], [2.244, 8.226, 10.884], [3.195, 3.532, 8.043], [9.361, 6.81, 9.464], [5.284, 1.664, 12.705], [6.007, 5.33, 17.29], [6.862, 3.551, 15.407], [1.057, 1.199, 8.391], [6.973, 10.341, 8.402], [4.412, 6.795, 5.067], [4.245, 4.676, 7.569], [9.366, 8.758, 5.215], [4.045, 2.17, 8.152], [4.774, 5.083, 11.416], [7.913, 9.271, 5.795], [8.308, 4.665, 5.971], [7.144, 5.593, 5.168], [2.264, 9.379, 8.542], [4.67, 2.36, 11.318], [2.872, 6.86, 5.787], [5.365, 10.351, 8.044], [4.645, 6.682, 9.483], [7.734, 9.245, 7.444], [4.211, 9.832, 10.314], [6.051, 6.814, 5.582], [0.087, 2.395, 10.499], [7.751, 3.126, 5.945], [9.353, 9.483, 11.623], [9.822, -0.233, 14.828], [3.019, 5.381, 14.371], [8.717, 2.068, 14.102], [1.903, 3.441, 7.031], [9.196, 5.34, 11.526], [0.908, 4.65, 6.508], [2.628, 3.73, 12.14], [2.021, 7.193, 17.62], [0.64, 10.018, 6.526], [0.274, 8.526, 6.034], [4.538, 0.976, 7.194], [0.529, 0.969, 9.968], [1.712, 7.989, 5.397], [8.449, 10.341, 12.654], [0.202, 9.006, 12.456], [2.08, 5.326, 20.968], [9.786, 1.854, 18.648], [10.054, 1.831, 20.761], [3.083, 6.027, 17.905], [2.081, 8.827, 20.971], [4.589, 1.815, 18.603], [4.681, 5.203, 18.707], [8.509, 5.483, 16.816], [9.871, 5.291, 18.486], [8.341, 8.83, 17.139], [3.547, 8.826, 22.368], [6.211, 0.083, 21.266], [7.326, 1.834, 20.969], [4.799, 5.332, 20.784], [6.211, 7.08, 21.267], [0.464, 4.16, 13.201], [4.842, 0.08, 22.741], [1.801, 7.3, 16.009], [7.657, 3.583, 22.785], [9.716, 8.862, 18.615], [3.352, 1.466, 16.873], [0.725, 3.569, 19.105], [7.324, 8.832, 20.971], [7.183, 7.178, 15.274], [3.547, 1.825, 22.368], [8.804, 1.831, 22.349], [10.096, 7.081, 22.716], [7.656, 0.084, 22.784], [10.052, 5.33, 20.761], [3.546, 5.326, 22.366], [4.798, 8.831, 20.785], [5.7, 7.149, 19.084], [1.95, 0.019, 17.546], [2.399, 7.075, 22.784], [8.657, 0.106, 18.873], [2.399, 3.576, 22.784], [4.842, 7.077, 22.741], [0.967, 0.076, 21.249], [5.927, 3.516, 19.137], [0.666, 8.882, 14.985], [0.967, 3.576, 21.246], [3.443, 0.173, 18.986], [2.398, 0.075, 22.789], [7.175, 3.497, 17.331], [8.804, 5.33, 22.349], [1.824, 3.454, 17.202], [0.766, 1.744, 17.28], [10.097, 3.578, 22.717], [8.472, 1.827, 17.066], [10.094, 0.08, 22.717], [4.842, 3.579, 22.742], [2.856, 8.569, 17.943], [4.8, 1.833, 20.785], [5.995, 0.083, 19.11], [8.663, 7.021, 18.837], [4.69, 9.01, 18.723], [0.814, 7.096, 18.782], [2.082, 1.824, 20.97], [7.117, 7.17, 17.383], [0.966, 7.077, 21.246], [8.803, 8.83, 22.349], [7.289, 0.127, 17.289], [7.326, 5.331, 20.969], [8.404, 4.745, 13.882], [8.687, 3.67, 18.76], [7.657, 7.08, 22.783], [6.211, 3.582, 21.267], [10.052, 8.83, 20.761], [2.111, 2.912, 15.154], [0.674, 0.021, 19.162], [9.863, 6.854, 14.388], [7.235, -0.027, 15.062], [10.008, 5.603, 13.119], [2.101, 4.072, 13.829], [5.568, 7.845, 11.768], [2.079, -0.149, 15.353], [0.629, 4.966, 16.963], [5.851, 8.936, 17.116], [3.016, 1.381, 15.119], [3.074, 7.017, 14.729], [5.973, 1.784, 17.203], [5.701, 9.558, 11.044], [5.74, 0.094, 12.482], [0.775, 4.234, 11.044], [4.2, 1.598, 13.892], [6.109, 8.694, 14.17], [6.523, 2.705, 12.982], [2.082, 8.036, 13.615], [0.836, 6.389, 11.999], [0.442, 9.134, 17.017], [8.48, 6.024, 15.134]]}, "run_times": ["melt and quench of 2 cells with the learned potential PET-MAD, 64 runs (164 atoms): 2,126 to 6,002 s each on 4 vCPUs (AMD EPYC, Intel Xeon).", "r²SCAN relaxation, 128 runs (164 atoms): 113 to 1,000 s each on 16 vCPUs (AMD EPYC, Intel Xeon).", "HSE06 single point, 4 runs (164 atoms): 379 to 558 s each on 16 vCPUs (AMD EPYC)."]}